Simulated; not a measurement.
{"series": "Responses to fields and strains: ZrO2, in a cell of 32 formula units, as a (111) film", "what_changes": "the strain", "about": "These values are gathered from the members' own records, and the series may have further members that aren't given here. A pair of members is compared in the methods that have both. The methods disagree on it if two put it in opposite orders, each by more than any stated margin, and it's otherwise too close to tell if one is within that margin. Signs are counted likewise. A percentage is null where the mean size is within the margin. Agreement between methods doesn't show that they're right.", "quantities": [{"quantity": "the polar phase's static permittivity normal to the film", "methods_and_checks": ["DFT, for one domain at 0 K, from structures that the learned potential PET-MAD proposed. Each functional has its own relaxations. Against measurements, the static permittivity of stress-free cells in r²SCAN+rVV10 had errors of −31 to +145% (8 values) in HfO2 and its alloys and −11 to +27% (6 values) in ZrO2 and its alloys."], "members": [{"member": "-3%", "r²SCAN+rVV10": 25.4, "r²SCAN": 26.2, "PBEsol": 26.7, "LDA": 24.8}, {"member": "-2%", "r²SCAN+rVV10": 25.0, "r²SCAN": 25.9, "PBEsol": 26.3, "LDA": 24.5}, {"member": "-1%", "r²SCAN+rVV10": 25.0, "r²SCAN": 25.8, "PBEsol": 26.3, "LDA": 24.5}, {"member": "0%", "r²SCAN+rVV10": 25.1, "r²SCAN": 25.9, "PBEsol": 26.4, "LDA": 24.6}, {"member": "1%", "r²SCAN+rVV10": 25.5, "r²SCAN": 26.4, "PBEsol": 26.9, "LDA": 25.0}, {"member": "2%", "r²SCAN+rVV10": 26.5, "r²SCAN": 27.6, "PBEsol": 27.9, "LDA": 25.9}, {"member": "3%", "r²SCAN+rVV10": 29.7, "r²SCAN": 32.0, "PBEsol": 31.2, "LDA": 28.6}], "agreement": {"margin": 0.3, "all methods": {"on_each_member's_sign": {"agree": 7, "disagree": 0}, "on_each_pair's_order": {"agree": 14, "disagree": 0, "too_close_to_tell": 7}}, "r²SCAN against r²SCAN+rVV10": {"on_each_member's_sign": {"agree": 7, "disagree": 0}, "on_each_pair's_order": {"agree": 15, "disagree": 0, "too_close_to_tell": 6}, "mean_difference": 1.09, "mean_absolute_difference_as_percent_of_the_mean_size": 4.2, "mean_absolute_difference_in_changes_between_members_as_percent_of_their_mean_size": 29.7}, "PBEsol against r²SCAN+rVV10": {"on_each_member's_sign": {"agree": 7, "disagree": 0}, "on_each_pair's_order": {"agree": 16, "disagree": 0, "too_close_to_tell": 5}, "mean_difference": 1.36, "mean_absolute_difference_as_percent_of_the_mean_size": 5.2, "mean_absolute_difference_in_changes_between_members_as_percent_of_their_mean_size": 5.1}, "LDA against r²SCAN+rVV10": {"on_each_member's_sign": {"agree": 7, "disagree": 0}, "on_each_pair's_order": {"agree": 14, "disagree": 0, "too_close_to_tell": 7}, "mean_difference": -0.614, "mean_absolute_difference_as_percent_of_the_mean_size": 2.4, "mean_absolute_difference_in_changes_between_members_as_percent_of_their_mean_size": 12.0}}}, {"quantity": "the polar phase's e33, in C/m²", "methods_and_checks": ["DFT, for one domain at 0 K, from structures that the learned potential PET-MAD proposed. Each functional has its own relaxations. Signs are for an axis along the polarisation, as counted from the fluorite structure. This quantity wasn't checked against measurements in HfO2 or ZrO2."], "members": [{"member": "-3%", "r²SCAN+rVV10": -2.74, "r²SCAN": -2.42, "PBEsol": -2.59, "LDA": -2.99}, {"member": "-2%", "r²SCAN+rVV10": -2.21, "r²SCAN": -1.94, "PBEsol": -2.08, "LDA": -2.4}, {"member": "-1%", "r²SCAN+rVV10": -1.87, "r²SCAN": -1.66, "PBEsol": -1.76, "LDA": -2.03}, {"member": "0%", "r²SCAN+rVV10": -1.67, "r²SCAN": -1.49, "PBEsol": -1.57, "LDA": -1.78}, {"member": "1%", "r²SCAN+rVV10": -1.57, "r²SCAN": -1.44, "PBEsol": -1.48, "LDA": -1.64}, {"member": "2%", "r²SCAN+rVV10": -1.62, "r²SCAN": -1.57, "PBEsol": -1.53, "LDA": -1.61}, {"member": "3%", "r²SCAN+rVV10": -2.03, "r²SCAN": -2.27, "PBEsol": -1.98, "LDA": -1.86}], "agreement": {"margin": 0.015, "all methods": {"on_each_member's_sign": {"agree": 7, "disagree": 0}, "on_each_pair's_order": {"agree": 17, "disagree": 4}}, "r²SCAN against r²SCAN+rVV10": {"on_each_member's_sign": {"agree": 7, "disagree": 0}, "on_each_pair's_order": {"agree": 19, "disagree": 2}, "mean_difference": 0.131, "mean_absolute_difference_as_percent_of_the_mean_size": 10.2, "mean_absolute_difference_in_changes_between_members_as_percent_of_their_mean_size": 43.6}, "PBEsol against r²SCAN+rVV10": {"on_each_member's_sign": {"agree": 7, "disagree": 0}, "on_each_pair's_order": {"agree": 21, "disagree": 0}, "mean_difference": 0.103, "mean_absolute_difference_as_percent_of_the_mean_size": 5.3, "mean_absolute_difference_in_changes_between_members_as_percent_of_their_mean_size": 7.9}, "LDA against r²SCAN+rVV10": {"on_each_member's_sign": {"agree": 7, "disagree": 0}, "on_each_pair's_order": {"agree": 19, "disagree": 2}, "mean_difference": -0.0857, "mean_absolute_difference_as_percent_of_the_mean_size": 7.0, "mean_absolute_difference_in_changes_between_members_as_percent_of_their_mean_size": 34.7}}}, {"quantity": "the polar phase's d33 with its plane clamped, in pm/V", "methods_and_checks": ["DFT, for one domain at 0 K, from structures that the learned potential PET-MAD proposed. Each functional has its own relaxations. Signs are for an axis along the polarisation, as counted from the fluorite structure. This quantity wasn't checked against measurements in HfO2 or ZrO2."], "members": [{"member": "-3%", "r²SCAN+rVV10": -4.55, "r²SCAN": -4.96, "PBEsol": -4.5, "LDA": -4.16}, {"member": "-2%", "r²SCAN+rVV10": -3.53, "r²SCAN": -3.79, "PBEsol": -3.43, "LDA": -3.14}, {"member": "-1%", "r²SCAN+rVV10": -2.88, "r²SCAN": -3.08, "PBEsol": -2.74, "LDA": -2.45}, {"member": "0%", "r²SCAN+rVV10": -2.36, "r²SCAN": -2.54, "PBEsol": -2.19, "LDA": -1.89}, {"member": "1%", "r²SCAN+rVV10": -1.84, "r²SCAN": -2.01, "PBEsol": -1.63, "LDA": -1.31}, {"member": "2%", "r²SCAN+rVV10": -1.13, "r²SCAN": -1.21, "PBEsol": -0.85, "LDA": -0.52}, {"member": "3%", "r²SCAN+rVV10": 0.8, "r²SCAN": 1.52, "PBEsol": 1.23, "LDA": 1.29}], "agreement": {"margin": 0.05, "all methods": {"on_each_member's_sign": {"agree": 7, "disagree": 0}, "on_each_pair's_order": {"agree": 21, "disagree": 0}}, "r²SCAN against r²SCAN+rVV10": {"on_each_member's_sign": {"agree": 7, "disagree": 0}, "on_each_pair's_order": {"agree": 21, "disagree": 0}, "mean_difference": -0.0829, "mean_absolute_difference_as_percent_of_the_mean_size": 11.8, "mean_absolute_difference_in_changes_between_members_as_percent_of_their_mean_size": 17.3}, "PBEsol against r²SCAN+rVV10": {"on_each_member's_sign": {"agree": 7, "disagree": 0}, "on_each_pair's_order": {"agree": 21, "disagree": 0}, "mean_difference": 0.197, "mean_absolute_difference_as_percent_of_the_mean_size": 8.1, "mean_absolute_difference_in_changes_between_members_as_percent_of_their_mean_size": 7.2}, "LDA against r²SCAN+rVV10": {"on_each_member's_sign": {"agree": 7, "disagree": 0}, "on_each_pair's_order": {"agree": 21, "disagree": 0}, "mean_difference": 0.473, "mean_absolute_difference_as_percent_of_the_mean_size": 19.4, "mean_absolute_difference_in_changes_between_members_as_percent_of_their_mean_size": 4.6}}}, {"quantity": "the tetragonal phase's static permittivity normal to the film, with its fourfold axis at about 55° to the film's normal", "methods_and_checks": ["DFT, for one domain at 0 K, from structures that the learned potential PET-MAD proposed. Each functional has its own relaxations. Against measurements, the static permittivity of stress-free cells in r²SCAN+rVV10 had errors of −31 to +145% (8 values) in HfO2 and its alloys and −11 to +27% (6 values) in ZrO2 and its alloys."], "members": [{"member": "-3%", "note": "In r²SCAN+rVV10, r²SCAN and PBEsol the tetragonal cell has distorted with the cell's own period, and only 0% of the Hf and Zr that could have eight bonds keep them. That can halve its permittivity. The other methods are in a less distorted form.", "r²SCAN+rVV10": 15.2, "r²SCAN": 13.9, "PBEsol": 14.7, "LDA": 32.6}, {"member": "-2%", "r²SCAN+rVV10": 66.5, "r²SCAN": 67.0, "PBEsol": 71.1, "LDA": 49.6}, {"member": "-1%", "r²SCAN+rVV10": 63.1, "r²SCAN": 80.4, "PBEsol": 65.9, "LDA": 45.7}, {"member": "0%", "r²SCAN+rVV10": 50.9, "r²SCAN": 59.2, "PBEsol": 53.3, "LDA": 40.9}, {"member": "1%", "r²SCAN+rVV10": 40.4, "r²SCAN": 43.6, "PBEsol": 42.4, "LDA": 35.8}, {"member": "2%", "r²SCAN+rVV10": 32.8, "r²SCAN": 33.8, "PBEsol": 34.2, "LDA": 31.1}, {"member": "3%", "note": "In r²SCAN+rVV10 and PBEsol the tetragonal cell has distorted with the cell's own period, and only 12 to 25% of the Hf and Zr that could have eight bonds keep them. That can halve its permittivity. The other methods are in a less distorted form. The tetragonal phase's atoms moved further after its cell was relaxed, which leaves a stress of 0.8 GPa in r²SCAN+rVV10 and 2.3 GPa in PBEsol.", "PBEsol": 26.1, "LDA": 27.1}]}, {"quantity": "the monoclinic phase's static permittivity normal to the film, with its long axis (when stress-free) at about 55° to the film's normal, its twofold axis at about 55° to the film's normal and the normal within its acute angle", "methods_and_checks": ["DFT, for one domain at 0 K, from structures that the learned potential PET-MAD proposed. Each functional has its own relaxations. Against measurements, the static permittivity of stress-free cells in r²SCAN+rVV10 had errors of −31 to +145% (8 values) in HfO2 and its alloys and −11 to +27% (6 values) in ZrO2 and its alloys."], "members": [{"member": "-3%", "r²SCAN+rVV10": 22.0, "LDA": 21.6}, {"member": "-1%", "note": "In every method the monoclinic cell lies 34 to 42% of the way from the pure phase to the tetragonal phase, so its permittivity can be far from an undistorted one's.", "r²SCAN+rVV10": 22.0, "r²SCAN": 22.1, "PBEsol": 22.5, "LDA": 22.2}, {"member": "0%", "note": "In every method the monoclinic cell lies 32 to 38% of the way from the pure phase to the tetragonal phase, so its permittivity can be far from an undistorted one's.", "r²SCAN+rVV10": 22.9, "r²SCAN": 22.9, "PBEsol": 23.2, "LDA": 22.7}], "agreement": {"margin": 0.2, "all methods": {"on_each_member's_sign": {"agree": 3, "disagree": 0}, "on_each_pair's_order": {"agree": 2, "disagree": 0, "too_close_to_tell": 1}}, "LDA against r²SCAN+rVV10": {"on_each_member's_sign": {"agree": 3, "disagree": 0}, "on_each_pair's_order": {"agree": 2, "disagree": 0, "too_close_to_tell": 1}, "mean_difference": -0.133, "mean_absolute_difference_as_percent_of_the_mean_size": 1.2, "mean_absolute_difference_in_changes_between_members_as_percent_of_their_mean_size": 66.7}, "r²SCAN against r²SCAN+rVV10": {"on_each_member's_sign": {"agree": 2, "disagree": 0}, "on_each_pair's_order": {"agree": 1, "disagree": 0}, "mean_difference": 0.05, "mean_absolute_difference_as_percent_of_the_mean_size": 0.2, "mean_absolute_difference_in_changes_between_members_as_percent_of_their_mean_size": 11.1}, "PBEsol against r²SCAN+rVV10": {"on_each_member's_sign": {"agree": 2, "disagree": 0}, "on_each_pair's_order": {"agree": 1, "disagree": 0}, "mean_difference": 0.4, "mean_absolute_difference_as_percent_of_the_mean_size": 1.8, "mean_absolute_difference_in_changes_between_members_as_percent_of_their_mean_size": 22.2}}}, {"quantity": "the monoclinic phase's static permittivity normal to the film, with its long axis (when stress-free) at about 55° to the film's normal, its twofold axis at about 55° to the film's normal and the normal within its obtuse angle", "methods_and_checks": ["DFT, for one domain at 0 K, from structures that the learned potential PET-MAD proposed. Each functional has its own relaxations. Against measurements, the static permittivity of stress-free cells in r²SCAN+rVV10 had errors of −31 to +145% (8 values) in HfO2 and its alloys and −11 to +27% (6 values) in ZrO2 and its alloys."], "members": [{"member": "1%", "r²SCAN+rVV10": 22.5, "r²SCAN": 22.8, "PBEsol": 23.1, "LDA": 21.7}, {"member": "2%", "r²SCAN+rVV10": 22.0, "r²SCAN": 22.4, "PBEsol": 22.8, "LDA": 21.4}, {"member": "3%", "r²SCAN+rVV10": 21.7, "r²SCAN": 22.1, "PBEsol": 22.5, "LDA": 21.2}], "agreement": {"margin": 0.2, "all methods": {"on_each_member's_sign": {"agree": 3, "disagree": 0}, "on_each_pair's_order": {"agree": 2, "disagree": 0, "too_close_to_tell": 1}}, "r²SCAN against r²SCAN+rVV10": {"on_each_member's_sign": {"agree": 3, "disagree": 0}, "on_each_pair's_order": {"agree": 3, "disagree": 0}, "mean_difference": 0.367, "mean_absolute_difference_as_percent_of_the_mean_size": 1.7, "mean_absolute_difference_in_changes_between_members_as_percent_of_their_mean_size": 12.5}, "PBEsol against r²SCAN+rVV10": {"on_each_member's_sign": {"agree": 3, "disagree": 0}, "on_each_pair's_order": {"agree": 3, "disagree": 0}, "mean_difference": 0.733, "mean_absolute_difference_as_percent_of_the_mean_size": 3.3, "mean_absolute_difference_in_changes_between_members_as_percent_of_their_mean_size": 25.0}, "LDA against r²SCAN+rVV10": {"on_each_member's_sign": {"agree": 3, "disagree": 0}, "on_each_pair's_order": {"agree": 2, "disagree": 0, "too_close_to_tell": 1}, "mean_difference": -0.633, "mean_absolute_difference_as_percent_of_the_mean_size": 2.9, "mean_absolute_difference_in_changes_between_members_as_percent_of_their_mean_size": 37.5}}}]}